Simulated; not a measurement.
{"formula": "Na3YSb2Te6", "space_group": "C2/m", "property": "relaxed structure and formation energy", "method": {"name": "r²SCAN+rVV10", "program": "dft"}, "notes": ["A learned potential took the relaxation's first steps, and DFT finished it. No distortion of lower symmetry was looked for, except any that an order of spins or orbitals brings, so the crystal may be unstable against one.", "The values with spin–orbit coupling rest on a further run, with no atom moved. All the others leave it out.", "The hull is built from a list of measured and predicted phases of these elements, in the same method. Most of those were relaxed by a learned potential and then loosely by DFT, which in a few left the potential's cell as it was.", "In our tests the cohesive energies of 22 transition metals missed by 0.4 eV per atom on average, and a compound carries its elements' errors in proportion.", "A label such as Na1 counts that element's sites, in the structure's order.", "The formation energy is relative to bcc Na, hcp Y (ferromagnetic in r²SCAN+rVV10, unlike the real metal; the moments lower that metal by about 40 meV per Y atom), rhombohedral Sb and trigonal Te.", "Our list of phases has no other structure of this formula, so none was compared.", "The gap in r²SCAN+rVV10 is typically 20 to 30% too narrow, by our tests.", "With spin–orbit coupling a gap in r²SCAN+rVV10 is usually too narrow, so it needn't be nearer the real one than the gap without."], "values": {"formation_energy_eV_per_atom": -0.877, "energy_above_hull_meV_per_atom": 3, "cohesive_energy_eV_per_atom": 3.24, "band_gap_eV": 1.51, "gap_is_direct": false, "least_direct_gap_eV": 1.75, "density_g_per_cm3": 5.18, "volume_Å3_per_atom": 31.19, "magnetic_order": "none", "formation_energy_with_spin_orbit_eV_per_atom": -0.867, "band_gap_with_spin_orbit_eV": 1.39, "least_direct_gap_with_spin_orbit_eV": 1.61, "dimensions_of_bonding": 3, "is_polar": false, "nearest_neighbours_Å": {"Sb–Te": 3.07, "Y–Te": 3.09, "Na–Te": 3.19}, "neighbours": {"Na1": "6 Te (2 at 3.20 and 4 at 3.23 Å) [NaTe₆ octahedron, angles 86 to 94°]", "Na2": "6 Te (2 at 3.19, 2 at 3.23 and 2 at 3.25 Å) [NaTe₆ octahedron, angles 86 to 95°]", "Y": "6 Te at 3.09 Å [YTe₆ octahedron]", "Sb": "6 Te (4 at 3.07 and 2 at 3.08 Å) [SbTe₆ octahedron]", "Te1": "2 Sb at 3.08 Å, 1 Y at 3.09 Å and 3 Na (1 at 3.20 and 2 at 3.25 Å)", "Te2": "2 Sb at 3.07 Å, 1 Y at 3.09 Å and 3 Na (1 at 3.19 and 2 at 3.23 Å)"}, "lowest_mixture_of_other_formulas": [{"formula": "NaSbTe2", "space_group": "R-3m", "share_of_atoms": 0.667, "formation_energy_eV_per_atom": -0.532, "structure_is_from": "the Materials Project"}, {"formula": "NaYTe2", "space_group": "R-3m", "share_of_atoms": 0.333, "formation_energy_eV_per_atom": -1.577, "structure_is_by_analogy": true}], "energy_above_that_mixture_meV_per_atom": 3}, "structure": {"cell": {"a": 7.626, "b": 13.21, "c": 7.851, "beta": 108.87}, "sites": [["Na", "2a", 0, 0, 0], ["Na", "4g", 0, 0.33, 0], ["Y", "2d", 0, 0.5, 0.5], ["Sb", "4h", 0, 0.1664, 0.5], ["Te", "4i", 0.2434, 0, 0.7352], ["Te", "8j", 0.2449, 0.3324, 0.7329]], "relaxed_in": "r²SCAN+rVV10", "before_relaxation": {"source": "a calculated one from the Alexandria database", "space_group": "C2/m", "cell": {"a": 7.7, "b": 13.344, "c": 7.988, "beta": 108.75}, "sites": [["Na", "2a", 0, 0, 0], ["Na", "4g", 0, 0.329, 0], ["Y", "2d", 0, 0.5, 0.5], ["Sb", "4h", 0, 0.1662, 0.5], ["Te", "4i", 0.2427, 0, 0.7315], ["Te", "8j", 0.2434, 0.3327, 0.7291]]}}, "notes_on_the_results": {"notes": ["Through its 6 Te, each Na shares edges with 6 Na, 2 Y and 4 Sb, and corners with 2 Y and 4 Sb. Through its 6 Te, Y shares edges with 6 Na and 6 Sb, and corners with 6 Na. Through its 6 Te, Sb shares edges with 6 Na, 3 Y and 3 Sb, and corners with 6 Na.", "No moments survive from a start with parallel spins.", "The band gap is indirect, from the zone-boundary point k = (0, 1, 0) to a point near k = (0.16, 0.46, −0.16). The least direct gap lies at the zone-boundary point k = (0, 1, 0). Here k is in the reciprocal axes of the conventional cell."], "on_the_method": {"known_error": "On compounds with a large volume per atom in our tests, it missed measured formation enthalpies by 0.06 eV per atom and volumes by 1.7% on average. Its competing phases and elements may have used any of our builds. Put on one zero, their energies agreed within 0.13 meV per atom in nine of ten, but about one magnetic run in fifty ended in another state."}}, "run_times": {"relaxation_and_ground_state": ["The learned potential PET-MAD, first guess at the structure, which DFT may not use (12 atoms): 9 s on 4 vCPUs (AMD EPYC).", "r²SCAN+rVV10 single point, 2 runs (12 atoms, 3×3×3 k-mesh): 13 s (spin-polarised) and 16 s on 4 vCPUs (Intel Xeon).", "r²SCAN+rVV10 single point (12 atoms, 108 k-points): 18 s on 16 vCPUs (Intel Xeon).", "r²SCAN+rVV10 relaxation (12 atoms, 3×3×3 k-mesh, 5 steps): 10 s on 16 vCPUs (Intel Xeon).", "r²SCAN+rVV10 single point with band energies, 3 runs (12 atoms, 3×3×3 k-mesh): from 11 s (bands at 70 k-points) to 14 s (bands at 77 k-points) on 16 vCPUs (Intel Xeon), summing to 38 s.", "r²SCAN+rVV10 single point with band energies (12 atoms, 3×3×3 k-mesh, bands at 15 k-points): 22 s on 4 vCPUs (Intel Xeon).", "r²SCAN+rVV10+SOC single point with band energies, 2 runs (12 atoms, 3×3×3 k-mesh): 19 s (with a search for the band edges over many further k-points) and 26 s (bands at 12 k-points) on 16 vCPUs (Intel Xeon).", "Together these used 34 vCPU-minutes."]}}